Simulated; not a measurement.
{"formula": "VPd2Au", "space_group": "Pmmm", "property": "magnetic ground state among collinear orders", "method": {"name": "r²SCAN", "program": "dft", "known_error": "On metals of V to Ni other than oxides and halides in our tests, it told rightly whether a magnet has a net moment or is an antiferromagnet in 82 of 96, made strong magnets' net moments 14% too large on average, and gave moments to 13 of 22 that have no magnetic order. Its competing phases and elements may have used any of our builds. Put on one zero, their energies agreed within 0.13 meV per atom in nine of ten, but about one magnetic run in fifty ended in another state."}, "notes": ["The moments are spins alone, and a site's is that within a sphere whose radius is about 0.4 of its atom's shortest bond.", "The values with spin–orbit coupling rest on a further run, with no atom moved and the spins started along c. All the others leave it out.", "Plain r²SCAN's moments in the antiferromagnetic metals that we tested were about right where the measured ones are large, but 1 to 2 μB too high where those are about 2 μB or less. Plain r²SCAN also gives moments, small or large, to many metals that have no magnetic order."], "caution": "Some of these results are doubtful; see the notes after them.", "structure": {"cell": {"a": 2.842, "b": 3.806, "c": 5.662}, "sites": [["V", "1a", 0, 0, 0], ["Pd", "2t", 0.5, 0.5, 0.2362], ["Au", "1c", 0, 0, 0.5]], "relaxed_in": "r²SCAN", "starting_structure": "a calculated one from the Alexandria database"}, "values": {"magnetic_order": "antiferromagnetic", "kind_of_order_is_decided_in_this_method": true, "net_moment_μB_per_formula_unit": 0.0, "site_moments_μB": {"V": [1.86, -1.86]}, "with_spin_orbit": {"sizes_of_spin_moments_μB": {"V": 1.85}}, "without_it_on_the_same_k_points": {"sizes_of_spin_moments_μB": {"V": 1.85}}, "list_of_orders": [{"order": "the ground state's order (spins opposed in all of the V–V pairs at 2.89 Å, all at 3.71 Å and none at 5.72 Å)", "energy_meV_per_magnetic_atom": -89}, {"order": "spins opposed in all of the V–V pairs at 2.89 Å, all at 3.71 Å and all at 5.72 Å", "energy_meV_per_magnetic_atom": -53}, {"order": "spins opposed in none of the V–V pairs at 2.89 Å, all at 3.71 Å and none at 5.72 Å", "energy_meV_per_magnetic_atom": -52}, {"order": "spins opposed in all of the V–V pairs at 2.89 Å, none at 3.71 Å and all at 5.72 Å", "energy_meV_per_magnetic_atom": -42}, {"order": "parallel spins", "energy_meV_per_magnetic_atom": 0}]}, "ground_state": {"method": "r²SCAN", "program": "dft", "energy_above_hull_meV_per_atom": 0}, "notes_on_the_results": {"notes": ["By their coarse meshes of k-points, the list's energies can be several meV off.", "Spins are opposed in all of the V–V pairs at 2.84 Å and in all at 3.81 Å. The spins form alternating (110) layers, 2.3 Å apart.", "This is the lowest state found from ten collinear starts. The list's distances and energies, per V, are from rougher runs with fewer k-points, on the structure relaxed from parallel spins. With the two compared states relaxed and with the full k-points, this state lies 103 meV per V below parallel spins. The list leaves out further states, from −33 up."]}}